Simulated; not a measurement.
{"material": "perovskite SrTiO₃ with 2 Na for Sr and 2 Nb for Ti in 8 formula units, with its cations in a quasi-random order, stress-free", "wanted": "its permittivity, soft modes and gap, as a capacitor's dielectric", "series": ["perovskite SrTiO₃ with 2 Na for Sr and 2 M for Ti in 8 formula units, with its cations in a quasi-random order, stress-free: M changes", "perovskite SrTiO₃ with 2 Na for Sr in 8 formula units, made neutral, with its cations in a quasi-random order, stress-free: what makes it neutral changes", "perovskite SrTiO₃ with 2 M for Sr and 2 Nb for Ti in 8 formula units, with its cations in a quasi-random order, stress-free: M changes", "perovskite SrTiO₃ with n times 1 Na for Sr and 1 Nb for Ti, with its cations in a quasi-random order, stress-free: the share changes", "perovskite ATiO₃ with 2 Na for A and 2 Nb for Ti in 8 formula units, with its cations in a quasi-random order, stress-free: A changes"], "method": "Plane-wave PAW DFT in VASP 6.6.1 (a patched build, r10), at 0 K and without spin, in a neutral periodic cell, Sr₆Na₂Ti₆Nb₂O₂₄. It has a cutoff of 600 eV, mostly the GW potentials, a correction for Pulay stress, and 8 k-points, moved a quarter of a step off Γ. Its cations' order is the one in that cell whose pair correlations are nearest to a random alloy's. The learned potential PET-MAD searched for distortions from 34 shaken starts, and PBEsol relaxed its lowest 3 minima and went on from the lowest. As the cell repeats, its added Na and Nb atoms form endless rows of sites under 4 Å apart. Each functional relaxed the atoms and the lattice itself, and went on downhill wherever a vibration at Γ was unstable, alone or with a strain, whose stiffness was taken from the learned potential. So only distortions with this cell's period were tried. Force constants are by central differences: along all 117 directions in PBEsol, and along the soft and polar ones (28 in r²SCAN+rVV10 and 24 in the LDA) in the others, with PBEsol's between the rest. Optical permittivities and Born charges are by perturbation theory, which VASP doesn't have for meta-GGAs. So each permittivity that is labelled r²SCAN+rVV10 has that functional's structure and forces, but PBEsol's optical part and Born charges on that structure. For fields of 1 MV/cm, the atoms are relaxed at fixed strain under the field's forces on their zero-field Born charges, with the symmetry that the field leaves. Gaps are on a finer mesh through Γ. A hybrid's is for the r²SCAN+rVV10 structure, as PBEsol's gap there plus the hybrid's change from it on a coarse mesh. The dielectric-dependent hybrid is PBE0 with its share of exact exchange set to 1 over PBEsol's mean optical permittivity there. In r²SCAN+rVV10 the force on an atom of Na has a numerical ripple as it crosses the real-space grid. That was measured by sliding the whole crystal rigidly, at one k-point, and taken off the force constants, though some of it remains in the structure and in the values in a field. ", "definitions": "Permittivities are relative and at fixed strain, for one domain with classical ions at 0 K, and have no part from moving walls, hopping defects or carriers. a, b and c are the conventional axes of the ideal perovskite structure, as this cell deforms them. Where it shears them, values along a, b and c are along the three perpendicular directions that lie nearest to them. A mean is a third of the trace. A numerical range is for every force constant being 0.1 eV/Å² stiffer or softer, and a permittivity is given as over a value where a direction that carries a dipole is too flat to resolve. The permittivity between two fields is the change in electric displacement over the change in field, each applied to the relaxed cell. An axis's soft mode is the lowest transverse vibration that gives at least a tenth of the ions' permittivity along it, or else the one that gives most. Where several give about a tenth, a slight change in the forces can change which that is. A negative frequency is an imaginary one. A polar distortion is one that allows a polarisation which the ions on their ideal sites wouldn't, and may be only a dopant's off-centring. Shifts are from the nearest ideal sites, less the anions' mean shift. Their polarisation has no part from the electrons, and includes that of the atoms that move around a dopant or vacancy, which isn't ferroelectricity. Space groups hold within 0.012 Å, and coordinations are Hoppe's effective ones. A cell's framework is the bonds of the cations on Ti's sites, up to 1.3 times each one's mean length. The cell counts as its phase while it keeps most of the ideal framework's bonds, gains few others, and keeps roughly its shape, so it may be tilted, distorted, or rebuilt around a dopant.", "known_errors": ["Against measurements, where the first method is judged by marks that were set beforehand. In these checks alone, a cell with any polar distortion counts as having a 1/ε of 0, since none of the measured crystals is ferroelectric.", "1/ε of titanates and KTaO₃ at room temperature, in r²SCAN+rVV10, PBEsol and the LDA: 5 values are off by a mean 46%, 61% and 32%, or with signs −43%, −61% and −12% (mark 20%). That misses. Scored again afterwards, with each polar cell's own permittivity: 5 values are off by a mean 36%, 42% and 32%, or with signs −33%, −41% and −12%.", "1/ε of rutile, titanates and BaZrO₃ under 50 K, in r²SCAN+rVV10, PBEsol and the LDA: 6 values are off by a mean 32%, 49% and 31%, or with signs −27%, −49% and −2.7% (mark 20%). That misses.", "1/ε between undoped oxides or their axes, in r²SCAN+rVV10, PBEsol and the LDA: 20 changes are off by 23%, 24% and 26% of their mean size (mark 50%); the sign is right in 20, 20 and 20 of 20 (mark 80%). That passes. Scored again afterwards, with each polar cell's own permittivity: 20 changes are off by 24%, 26% and 26% of their mean size; the sign is right in 20, 19 and 20 of 20.", "1/ε with doping or alloying, in rutile, perovskites and MgO, where Al in rutile has only a sign, in r²SCAN+rVV10, PBEsol and the LDA: 7 changes are off by 132%, 122% and 136% of their mean size (mark 50%); the sign is right in 8, 5 and 7 of 10 (mark 80%). That misses. Scored again afterwards, with each polar cell's own permittivity: 7 changes are off by 62%, 72% and 63% of their mean size; the sign is right in 8, 6 and 7 of 10.", "Whether a crystal, alloy or strained film is ferroelectric when cold, in r²SCAN+rVV10, PBEsol and the LDA: it's right in 17, 15 and 17 of 19 (mark 80%). That passes.", "SrTiO₃'s permittivity between ±1 MV/cm at room temperature, from a fit that is probably extrapolated, and which of two directions in rutile a field lowers more, in r²SCAN+rVV10, PBEsol and the LDA: 1 value is off by 39%, 54% and 17%, or with signs 39%, 54% and 17% (mark 30%); the sign is right in 1, 1 and 1 of 1 (mark 100%). That misses.", "Undoped oxides' soft modes at room temperature, in r²SCAN+rVV10, PBEsol and the LDA: 11 values are off by a mean 17%, 27% and 15%, or with signs −14%, −27% and −9% (mark 15%). That misses.", "Undoped oxides' lattice constants at room temperature, in r²SCAN+rVV10, PBEsol and the LDA: 12 values are off by a mean 0.2%, 0.3% and 1.2%, or with signs −0.2%, −0.3% and −1.2% (mark 0.5%). That passes.", "Undoped oxides' optical permittivity, which for the first method is PBEsol's on its structure, in r²SCAN+rVV10, PBEsol and the LDA: 7 values are off by a mean 15%, 16% and 15%, or with signs 15%, 16% and 15% (mark 10%). That misses.", "Undoped oxides' gaps, mostly optical ones, in HSE06, the dielectric-dependent hybrid, r²SCAN+rVV10, PBEsol and the LDA: 18 values are off by a mean 8%, 6%, 29%, 42% and 40%, or with signs −2.6%, 3.0%, −29%, −42% and −40% (mark 10%); 11 changes are off by 38%, 20%, 38%, 48% and 43% of their mean size (mark 50%); the sign is right in 10, 11, 10, 9 and 10 of 11 (mark 80%). That passes.", "Undoped SrTiO₃ is slightly ferroelectric here in r²SCAN+rVV10 and PBEsol, but not in the LDA, so a change that undoes this can raise its permittivity. The real crystal isn't polar even when cold, because of its ions' quantum motion, which is left out here.", "A ferroelectric cell's permittivity is that of one frozen domain. So a dopant or strain that makes it more polar can lower it here, and yet raise it at room temperature, by bringing the Curie point nearer. No such permittivity has a check against measurements.", "A finer k-mesh moved a soft mode's force constant by up to 0.1 eV/Å² in rutile, anatase and SrTiO₃, which is about 3% of a permittivity of 100, and 30% of one of 1,000. Equivalent axes can differ by as much. Four cases were repeated whole on finer meshes, which moved their gaps by under 1%.", "In the first 63 repeats in Quantum ESPRESSO, with other potentials, PBEsol's 1/ε differed by a median 3%. Soft crystals differed more: KTaO₃'s permittivity was about 330 here and 2,500 there, and BaO's 109 and 75.", "A doped cell is one arrangement, and not an average over them. So the arrangement, and the cell's shape, can decide the sign of a change, and of a trend with the share.", "The learned potential slightly favours polar forms. Of the first 135 cells that were searched again from another seed, two ended lower, by 1 and 4 meV per formula unit. "], "doubts": ["Some of these results are doubtful; see the notes after them."], "static_permittivity_along_a_b_c": {"r²SCAN+rVV10": [87.1, 177, 284], "PBEsol": [82.7, 186, 260], "LDA": [112, 192, 192]}, "mean_static_permittivity": {"r²SCAN+rVV10": 183, "PBEsol": 176, "LDA": 166}, "principal_static_permittivities": {"r²SCAN+rVV10": [81.6, 120, 347], "PBEsol": [76.9, 119, 332], "LDA": [93.5, 124, 280]}, "optical_permittivity_along_a_b_c": {"PBEsol on the r²SCAN+rVV10 structure": [5.83, 5.99, 6.04], "PBEsol": [5.81, 5.98, 6.02], "LDA": [6.03, 6.1, 6.1]}, "along c (the most polarisable axis in PBEsol)": {"static_permittivity's_numerical_range": {"r²SCAN+rVV10": [220, "no upper bound"], "PBEsol": [201, "no upper bound"], "LDA": [156, "no upper bound"]}, "permittivity_between_fields_of_±1_MV_per_cm": {"r²SCAN+rVV10": 229, "PBEsol": 240, "LDA": 228}, "polarisation_gained_in_each_field_uC_per_cm2": {"r²SCAN+rVV10": [28.06, 12.33], "PBEsol": [30.43, 11.96], "LDA": [30.1, 10.08]}, "energy_stored_in_each_field_J_per_cm3": {"r²SCAN+rVV10": [9.26, 4.72], "PBEsol": [9.55, 4.88], "LDA": [12.16, 4.36]}}, "soft_mode_along_a_b_c_per_cm": {"r²SCAN+rVV10": [86, 35, 35], "PBEsol": [88, 32, 32], "LDA": [87, 33, 33]}, "its_share_of_the_ions'_permittivity": {"r²SCAN+rVV10": [0.24, 0.24, 0.29], "PBEsol": [0.12, 0.27, 0.29], "LDA": [0.27, 0.21, 0.21]}, "the_cell's_lowest_and_highest_optical_vibration_per_cm": {"PBEsol": [32, 860]}, "gap_eV": {"r²SCAN+rVV10": 2.41, "PBEsol": 2.05, "LDA": 1.99, "HSE06": 3.45, "dielectric-dependent hybrid": 3.49}, "dielectric-dependent_hybrid's_share_of_exact_exchange": 0.168, "space_group": {"r²SCAN+rVV10": "P1, with a polar distortion", "PBEsol": "P1, with a polar distortion", "LDA": "Cm, with a polar distortion"}, "a_b_c_A": {"r²SCAN+rVV10": [3.905, 3.912, 3.903], "PBEsol": [3.903, 3.908, 3.9], "LDA": [3.853, 3.87, 3.87]}, "angles_deg": {"r²SCAN+rVV10": [89.9, 89.9, 90.1], "PBEsol": [89.9, 89.9, 90.1], "LDA": [89.8, 90.0, 90.0]}, "volume_per_formula_unit_A3": {"r²SCAN+rVV10": 59.62, "PBEsol": 59.48, "LDA": 57.71}, "mean_polar_shift_of_Ti_along_a_b_c_A": {"r²SCAN+rVV10": [-0.095, 0.069, -0.046], "PBEsol": [-0.099, 0.07, -0.052], "LDA": [-0.069, 0.054, -0.054]}, "polarisation_of_the_ions'_shifts_by_formal_charges_uC_per_cm2": {"r²SCAN+rVV10": 15.5, "PBEsol": 16.6, "LDA": 12.7}, "mean_angle_at_the_anions_that_join_octahedra_deg": {"r²SCAN+rVV10": 167.3, "PBEsol": 167.0, "LDA": 166.5}, "what_explains_them_in_r²SCAN+rVV10": {"by_element": {"Na": {"mean_bond_A": 2.707, "shortest_bond_A": 2.45, "coordination": 10.2, "largest_shift_A": 0.17, "mean_PBEsol_born_charge_along_a_b_c_e": [1.13, 1.16, 1.16]}, "Sr": {"mean_bond_A": 2.701, "shortest_bond_A": 2.549, "coordination": 10.7, "largest_shift_A": 0.19, "mean_PBEsol_born_charge_along_a_b_c_e": [2.53, 2.53, 2.51]}, "Ti": {"mean_bond_A": 1.945, "shortest_bond_A": 1.84, "coordination": 5.7, "largest_shift_A": 0.16, "mean_PBEsol_born_charge_along_a_b_c_e": [6.6, 6.94, 7.06]}, "Nb": {"mean_bond_A": 1.973, "shortest_bond_A": 1.938, "coordination": 5.9, "largest_shift_A": 0.07, "mean_PBEsol_born_charge_along_a_b_c_e": [8.06, 8.15, 8.17]}, "O": {"largest_shift_A": 0.41, "mean_PBEsol_born_charge_along_a_b_c_e": [-3.05, -3.14, -3.17]}}, "framework's_bonds": {"ideal": 48, "lost": 0, "new": 0}, "valence_edge": {"over_the_mean_potential_at_the_oxygen_cores_eV": 122.33, "elements'_shares": {"O": 0.98}}, "conduction_edge": {"over_the_mean_potential_at_the_oxygen_cores_eV": 124.74, "elements'_shares": {"Ti": 0.67, "Nb": 0.24, "O": 0.07}}}, "changes": {"from": "perovskite SrTiO₃, stress-free", "1000 over the mean static permittivity": {"r²SCAN+rVV10": 4.0, "PBEsol": 2.6, "LDA": 4.5, "methods_agree_on_the_sign": "yes"}, "the permittivity between fields of ±1 MV/cm along the most polarisable axis": {"r²SCAN+rVV10": -10.0, "PBEsol": -27.0, "LDA": 33.0, "methods_agree_on_the_sign": "no"}, "the gap, in eV": {"r²SCAN+rVV10": 0.03, "PBEsol": -0.07, "LDA": 0.01, "HSE06": -0.04, "dielectric-dependent hybrid": 0.07, "methods_agree_on_the_sign": "no"}}, "r²SCAN+rVV10_structure": {"cell_A": [[7.81, -0.005, 0.004], [-0.005, 7.824, 0.009], [0.004, 0.009, 7.806]], "fractional_positions": {"Na": "0.9860 0.9915 0.0126; 0.4908 0.9958 0.0086", "Sr": "0.9963 0.9928 0.4888; 0.9973 0.5134 0.0076; 0.9982 0.5124 0.4894; 0.4961 0.9931 0.4887; 0.4974 0.5122 0.0077; 0.4949 0.5145 0.4866", "Ti": "0.2396 0.2528 0.2450; 0.2464 0.7620 0.2397; 0.2407 0.7564 0.7489; 0.7395 0.2535 0.2500; 0.7462 0.7616 0.2401; 0.7396 0.7522 0.7480", "Nb": "0.2464 0.2454 0.7555; 0.7469 0.2471 0.7539", "O": "0.2916 0.2538 0.0014; 0.0054 0.2518 0.2201; 0.2519 0.9996 0.2545; 0.2199 0.2451 0.5026; 0.0028 0.2119 0.7897; 0.2891 0.9978 0.7476; 0.2509 0.7416 0.9998; 0.0029 0.7463 0.2542; 0.2546 0.4967 0.2521; 0.2560 0.7493 0.5020; 0.0055 0.7753 0.7460; 0.2227 0.4961 0.7513; 0.7173 0.2511 0.0012; 0.5058 0.2499 0.2872; 0.7551 0.9997 0.2581; 0.7892 0.2501 0.5023; 0.5031 0.2807 0.7145; 0.7217 0.9978 0.7412; 0.7563 0.7456 0.9994; 0.5028 0.7501 0.2485; 0.7510 0.4971 0.2491; 0.7503 0.7450 0.5015; 0.5058 0.7144 0.7505; 0.7860 0.4963 0.7537"}}, "notes_on_the_results": {"doubts": ["In r²SCAN+rVV10, PBEsol and the LDA a vibration that carries a dipole is so soft that the static permittivity along c (the most polarisable axis in PBEsol) is uncertain by more than 20%.", "The functionals end in different space groups, which adds to their differences.", "In r²SCAN+rVV10, PBEsol and the LDA a field of 1 MV/cm seems to switch the cell to another polarisation or form, which may even lie slightly lower, so the permittivity between the fields includes that jump, and may not be reversible.", "In r²SCAN+rVV10, PBEsol and the LDA the cell is polar, so its permittivity may be a frozen ferroelectric's, and far from that at room temperature."]}, "run_times": ["a search with the learned potential PET-MAD, 3 runs (20 to 40 atoms): 82 to 401 s each on 16 vCPUs (AMD EPYC).", "PBEsol relaxation in VASP, 5 runs (40 atoms): 164 to 1,220 s each on 32 vCPUs (AMD EPYC, Intel Xeon).", "PBEsol forces on displaced atoms in VASP, 13 runs (40 atoms): 1,512 to 2,277 s each on 32 vCPUs (AMD EPYC, Intel Xeon).", "r²SCAN+rVV10 relaxation in VASP, 4 runs (40 atoms): 1,227 to 1,436 s each on 32 vCPUs (AMD EPYC).", "PBEsol permittivity and Born charges by perturbation theory in VASP, 2 runs (40 atoms): 1,963 to 2,215 s each on 32 vCPUs (AMD EPYC, Intel Xeon).", "r²SCAN+rVV10 forces on displaced atoms in VASP, 14 runs (40 atoms): 532 to 2,024 s each on 32 vCPUs (AMD EPYC, Intel Xeon).", "r²SCAN+rVV10 forces on a crystal that slides across the grid in VASP, 6 runs (20 to 40 atoms): 368 to 2,479 s each on 16 vCPUs (AMD EPYC, Intel Xeon).", "r²SCAN+rVV10 relaxation under constant forces in VASP, 9 runs (40 atoms): 743 to 3,526 s each on 32 vCPUs (AMD EPYC, Intel Xeon).", "r²SCAN+rVV10 levels on a fine mesh in VASP (40 atoms): 1,240 s on 32 vCPUs (AMD EPYC).", "PBEsol relaxation under constant forces in VASP, 2 runs (40 atoms): 378 to 1,097 s each on 32 vCPUs (Intel Xeon).", "PBEsol levels on a fine mesh in VASP, 2 runs (40 atoms): 610 to 732 s each on 32 vCPUs (AMD EPYC).", "LDA relaxation in VASP (40 atoms): 717 s on 32 vCPUs (AMD EPYC).", "LDA forces on displaced atoms in VASP, 3 runs (40 atoms): 416 to 1,140 s each on 32 vCPUs (AMD EPYC, Intel Xeon).", "LDA permittivity and Born charges by perturbation theory in VASP (40 atoms): 1,478 s on 32 vCPUs (AMD EPYC).", "LDA relaxation under constant forces in VASP, 3 runs (40 atoms): 227 to 1,257 s each on 32 vCPUs (AMD EPYC).", "LDA levels on a fine mesh in VASP (40 atoms): 400 s on 32 vCPUs (Intel Xeon).", "HSE06 single point in VASP, 3 runs (20 to 40 atoms): 344 to 895 s each on 32 vCPUs (AMD EPYC, Intel Xeon).", "dielectric-dependent hybrid single point in VASP (40 atoms): 890 s on 32 vCPUs (AMD EPYC).", "PBEsol relaxation in VASP, 6 runs (20 atoms): 125 to 316 s each on 16 vCPUs (AMD EPYC).", "PBEsol forces on displaced atoms in VASP, 4 runs (20 atoms): 785 to 1,289 s each on 16 vCPUs (AMD EPYC).", "r²SCAN+rVV10 relaxation in VASP, 4 runs (20 atoms): 293 to 1,272 s each on 16 vCPUs (AMD EPYC).", "PBEsol permittivity and Born charges by perturbation theory in VASP, 2 runs (20 atoms): 672 to 1,308 s each on 16 vCPUs (AMD EPYC).", "r²SCAN+rVV10 forces on displaced atoms in VASP, 7 runs (20 atoms): 474 to 840 s each on 16 vCPUs (AMD EPYC).", "LDA relaxation in VASP, 2 runs (20 atoms): 279 to 856 s each on 16 vCPUs (AMD EPYC).", "LDA forces on displaced atoms in VASP, 3 runs (20 atoms): 135 to 485 s each on 16 vCPUs (AMD EPYC).", "PBEsol levels on a fine mesh in VASP, 2 runs (20 atoms): 176 to 190 s each on 16 vCPUs (AMD EPYC)."]}